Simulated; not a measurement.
{"formula": "Fe4Rh3Pt2", "space_group": "C2/m", "property": "magnetocrystalline anisotropy and orbital moments", "method": {"name": "r²SCAN with spin–orbit coupling, in the projected form, by second variation, summed by tetrahedra, without the spins' canting", "program": "dft", "known_error": "On 20 ferromagnetic metals in our tests, given their measured structures and orders, it had the measured easy direction for 16 and the anisotropy constant within a factor of two for 10, but another order can reverse its sign. r²SCAN has no unique form for spins that can tilt. On 60 random magnets with small cells, in the DFT code but with smearing, older PAW data and coarser k-meshes, the spin–orbit part in its multicollinear form, which we trust less, differed from the projected form's by a median of 21%, and had the other sign for 6."}, "notes": ["The anisotropy field is 2K/M, the magnetic hardness is √(K/μ₀M²), and the bound on the energy product is for a coercivity as large as that field.", "With so heavy an element, second variation can be a third off a self-consistent result.", "The anisotropy is for 0 K, and includes the dipolar energy. We haven't tested the orbital moments against measurements.", "An element's sites are numbered as they come in the structure.", "The remaining notes are on the crystal's structure and ground state.", "r²SCAN puts the magnetic metals Cr, Fe and Co too low in energy beside many of their compounds, so one that has been made can seem unstable, most of all where that element is among its competing phases.", "The magnetic orders were compared without spin–orbit coupling, which is strong on Rh, and can change which is lowest.", "r²SCAN can give a metal moments that are too large, or that the real one lacks, and can choose the wrong order."], "values": {"anisotropy_constant_MJ_per_m3": 2.67, "anisotropy_energy_meV_per_magnetic_atom": 0.52, "easy_axis": "[1 0 0.07]", "hard_axis": "[0.13 0 1]", "direction_is_clear_of_the_k_point_error": true, "anisotropy_field_T": 4.3, "magnetic_hardness_parameter": 1.18, "bound_on_the_energy_product_kJ_per_m3": 476, "spin_magnetisation_T": 1.55, "orbital_moments_μB": {"spins along [1 0 0.07]": {"Fe1": 0.075, "Fe2": 0.069, "Rh1": 0.043, "Rh2": 0.049, "Pt": 0.122}, "spins along b": {"Fe1": 0.056, "Fe2": 0.063, "Rh1": 0.049, "Rh2": 0.048, "Pt": 0.107}}}, "structure": {"cell": {"a": 8.054, "b": 3.969, "c": 7.903, "beta": 101}, "sites": [["Fe", "4i", 0.0076, 0, 0.3416], ["Fe", "4i", 0.3374, 0, 0.1116], ["Rh", "2a", 0, 0, 0], ["Rh", "4i", 0.3348, 0, 0.4301], ["Pt", "4i", 0.3315, 0, 0.7811]], "relaxed_in": "r²SCAN", "starting_structure": "a calculated one from the Alexandria database"}, "ground_state": {"method": "r²SCAN", "program": "dft", "energy_above_hull_meV_per_atom": 64, "magnetic_order": "ferromagnetic"}, "notes_on_the_results": {"notes": ["Spin–orbit coupling is added to the collinear state by second variation. In r²SCAN the spin moments within atomic spheres are Fe1 3.29, Fe2 3.39, Rh1 0.92, Rh2 0.85, Pt 0.47 μB. The magnetic atoms are taken to be those of Fe1 and Fe2.", "The easiest direction is [1 0 0.07]. Spins along b cost 0.52 meV per magnetic atom more, and along [0.13 0 1], the hardest, 0.80. The barrier between the first two is K = 2.67 MJ/m³, to within about 0.08 from the k-points and how they are summed.", "In meV per magnetic atom, the energy along b less that along [1 0 0.07] is made of +0.52 from spin–orbit coupling in second variation with smearing, +0.00 from removing the smearing and −0.01 from the dipolar fields between the atoms (without a sample's shape). Half the change in each element's spin–orbit energy is Fe +0.01, Rh +0.24, Pt +0.22. That splits what two elements cause together equally between them, and would add up to the first part if second order were exact.", "Orbital moments are means over a site's atoms, projected on orthogonalised (Löwdin) atomic orbitals, in second variation, and positive where parallel to the atom's spin.", "The dipolar part is summed over the spin density of the run without spin–orbit coupling. It leaves out each atom's field on itself, taking an atom to be all the points that lie nearest to it.", "In its projected form, r²SCAN sees the spin density only along the direction that is being tested, so a tilt of the spins away from that direction has no exchange field. Symmetry lets the spins cant when they lie along some of these directions. The projected form leaves out the energy of that canting, which can exceed the whole anisotropy, and reverse its sign.", "The finest k-mesh has 8,100 points. The directions' energies are summed on it by tetrahedra, which have no smearing but converge more slowly with the k-mesh. The density, the spin and orbital moments and the elements' shares have a Gaussian smearing of 0.1 eV. The PAW data and the cutoff, of 627 eV, are the defaults of the DFT code."]}, "run_times": {"this_property": ["r²SCAN single point (9 atoms, 300 k-points, spin-polarised): 47 s on 8 vCPUs (Intel Xeon).", "NumPy and SciPy, dipolar sum over the spin density: 8 s on 8 vCPUs (Intel Xeon).", "r²SCAN single point with force-theorem magnetic anisotropy, continued from the converged state, 3 runs (9 atoms, 300 k-points, spin-polarised): from 2.4 min to 22 min (8,100-point k-mesh for the non-self-consistent bands) on 8 vCPUs (Intel Xeon), summing to 33 min.", "Together these used 4.6 vCPU-hours."]}}